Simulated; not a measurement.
{"formula": "La4BiSb2", "space_group": "I-42d", "property": "orbital make-up of the electronic states", "method": {"name": "r²SCAN+rVV10, with Löwdin's projections of the states", "program": "our DFT code", "known_error": "In our tests on 61 crystals, our DFT code and VASP agreed within 0.05 eV on a centre and 1 point on a share nine times in ten, but another choice of orbitals often changes a share by 10 to 60% of itself, and typically moves a centre by 0.1 eV, or by 0.3 for an early metal's d and 0.7 for a metal's p."}, "notes": ["Our DFT code projects the states on free atoms' orbitals, made orthogonal by Löwdin's method, and our own script averages over energy, so counts and shares are approximate.", "A shell's centre is the mean energy of the middle 80% of its filled states, over all its element's atoms, and its marks are the means around their 10% and 90% points. Its count includes its share of the bonds, so a formally empty shell has one too.", "Energies are from the Fermi level, and states are counted down to −12 eV, or −17 for La 5d, Bi 6s, Bi 6p, Sb 5s and Sb 5p. A shell may have gaps between its marks, so its centre is a mean and needn't be a level. Weight in a distant band can pull a mark far out, and the centre too.", "Densities of states are of both spins, and are converged to about 5%, except beside narrow peaks and in dips. Those at the Fermi level are averaged over about 0.1 eV, so beside a steep edge they take in its tail.", "The rest of the states lies in shells that aren't named, such as most elements' outer s, or in no orbital, as between the atoms. Most metals' empty p shells aren't projected on, so their neighbours' counts and shares take in part of that weight.", "The d shell of La is wide enough to take in part of the neighbours' states, so its weight in the filled states and at the Fermi level can be too high.", "The f shell of La is empty in the free atom, so its count is mixed in from other states, and its weight in the filled states and at the Fermi level depends much on the projection.", "These states are calculated without spin–orbit coupling, which would split Bi 6p and Sb 5p."], "caution": "The crystal's structure or ground state is in some doubt; see the notes after the results.", "values": {"filled_shells": {"La 5d": {"electrons_per_atom": 2.2, "centre_eV": -2.05, "lower_mark_eV": null, "upper_mark_eV": -0.1}, "La 4f": {"electrons_per_atom": 0.1, "centre_eV": -1.68, "lower_mark_eV": -4.0, "upper_mark_eV": -0.1}, "Bi 6s": {"electrons_per_atom": 1.6, "centre_eV": -10.92, "lower_mark_eV": -11.0, "upper_mark_eV": -10.7}, "Bi 6p": {"electrons_per_atom": 3.6, "centre_eV": -2.45, "lower_mark_eV": -3.6, "upper_mark_eV": -1.7}, "Sb 5s": {"electrons_per_atom": 1.5, "centre_eV": -9.3, "lower_mark_eV": -9.5, "upper_mark_eV": -9.0}, "Sb 5p": {"electrons_per_atom": 3.6, "centre_eV": -2.58, "lower_mark_eV": -3.6, "upper_mark_eV": -1.7}}, "states_at_the_fermi_level_per_eV_per_atom": 1.09, "mean_states_per_eV_per_atom_in_ranges_from_the_fermi_level": {"−1.5 to 0 eV": 0.31, "−0.3 to 0 eV": 0.88, "0 to 0.3 eV": 0.94, "0 to 1.5 eV": 1.32}, "shares_at_the_fermi_level_percent": {"La 5d": 82, "La 4f": 6, "Sb 5p": 4, "Bi 6p": 2, "the rest": 6}, "states_at_the_fermi_level_per_eV_per_atom_of_its_element": {"La 5d": 1.56, "La 4f": 0.12, "Bi 6s": 0.008, "Bi 6p": 0.15, "Sb 5s": 0.009, "Sb 5p": 0.14}}, "structure": {"cell": {"a": 9.748, "c": 9.721}, "sites": [["La", "16e", 0.0706, 0.1762, 0.308], ["Bi", "4a", 0, 0, 0], ["Sb", "8d", 0.3718, 0.25, 0.125]], "relaxed_in": "r²SCAN+rVV10", "starting_structure": "a calculated one from the Alexandria database"}, "ground_state": {"method": "r²SCAN+rVV10", "program": "our DFT code", "energy_above_hull_meV_per_atom": 10, "magnetic_order": "ferromagnetic", "kind_of_order_is_decided_in_this_method": false}, "notes_on_the_results": {"notes": ["Part of La 5d lies far down, among the s bands, which pull its lower mark down to −6.2 eV, so that isn't given as a value.", "Within 1.5 eV of the Fermi level the density of states, per eV and atom and averaged over about 0.1 eV, is highest (3.92) at the upper end of that range. Unaveraged, it is under 0.002, as in a gap or a very light band, from about −1.07 to −0.82 eV.", "The remaining notes are on the crystal's structure and ground state.", "The magnetic order is undecided, since the lowest states are too close to rank with confidence. DFT often gives a metal weak moments that the real one lacks, so this one's may not be real."]}, "run_times": {"this_property": ["Our DFT code, r²SCAN+rVV10 single point with density of states (14 atoms, 5×5×5 k-mesh, 10×10×10 k-mesh for the density of states, spin-polarised): 8.2 min on 16 vCPUs (AMD EPYC)."]}}